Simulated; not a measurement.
{"formula": "C20H10CoN12", "space_group": "P-1", "property": "orbital make-up of the electronic states", "method": {"name": "r²SCAN+rVV10, with Löwdin's projections of the states", "program": "our DFT code", "known_error": "In our tests on 61 crystals, our DFT code and VASP agreed within 0.05 eV on a centre and 1 point on a share nine times in ten, but another choice of orbitals often changes a share by 10 to 60% of itself, and typically moves a centre by 0.1 eV, or by 0.3 for an early metal's d and 0.7 for a metal's p."}, "notes": ["Our DFT code projects the states on free atoms' orbitals, made orthogonal by Löwdin's method, and our own script averages over energy, so counts and shares are approximate.", "A shell's centre is the mean energy of the middle 80% of its filled states, over all its element's atoms, and its marks are the means around their 10% and 90% points. Its count includes its share of the bonds, so a formally empty shell has one too.", "Energies are from the valence-band top, and states are counted down to −12 eV. A shell may have gaps between its marks, so its centre is a mean and needn't be a level. Weight in a distant band can pull a mark far out, and the centre too.", "The shares of the highest filled and the lowest empty state are means over any states that are degenerate with them. Those within 0.3 eV can differ, since a flatter band nearby can outweigh that state.", "The rest of the states lies in shells that aren't named, such as most elements' outer s, or in no orbital, as between the atoms. Most metals' empty p shells aren't projected on, so their neighbours' counts and shares take in part of that weight.", "The remaining notes are on the crystal's structure and ground state.", "Without a U, the gap in r²SCAN+rVV10 of a compound with moments on an open d shell can be several times too narrow.", "r²SCAN+rVV10 can choose the wrong magnetic order, or give one to a crystal that really has none."], "caution": "Some of these results are doubtful; see the notes after them.", "values": {"filled_shells": {"Co 3d": {"electrons_per_atom": 7.2, "centre_eV": -2.07, "lower_mark_eV": -5.7, "upper_mark_eV": -0.2}, "C 2p": {"electrons_per_atom": 2.7, "centre_eV": -5.58, "lower_mark_eV": -10.8, "upper_mark_eV": -1.5}, "N 2p": {"electrons_per_atom": 3.4, "centre_eV": -4.93, "lower_mark_eV": -9.4, "upper_mark_eV": -1.8}, "H 1s": {"electrons_per_atom": 0.7, "centre_eV": -6.76, "lower_mark_eV": -11.2, "upper_mark_eV": -3.7}}, "shares_within_0.3_eV_of_the_valence_band_top_percent": {"Co 3d": 69, "N 2p": 15, "C 2p": 14, "the rest": 1}, "shares_within_0.3_eV_of_the_conduction_band_bottom_percent": {"Co 3d": 81, "C 2p": 9, "N 2p": 9, "the rest": 1}, "shares_of_the_highest_filled_state_percent": {"Co 3d": 64, "N 2p": 19, "C 2p": 16, "the rest": 1}, "shares_of_the_lowest_empty_state_percent": {"Co 3d": 81, "C 2p": 9, "N 2p": 9, "the rest": 1}}, "structure": {"cell": {"a": 7.148, "b": 7.852, "c": 9.207, "alpha": 75.11, "beta": 79.86, "gamma": 89.29}, "sites": [["Co", "1a", 0, 0, 0], ["C", "2i", 0.0591, 0.663, 0.7705], ["C", "2i", 0.1051, 0.5525, 0.6755], ["C", "2i", 0.1159, 0.8408, 0.7098], ["C", "2i", 0.2047, 0.6143, 0.5243], ["C", "2i", 0.2139, 0.9002, 0.5588], ["C", "2i", 0.261, 0.7892, 0.4623], ["C", "2i", 0.3136, 0.7219, 0.0957], ["C", "2i", 0.3507, 0.2741, 0.9229], ["C", "2i", 0.4601, 0.4523, 0.2061], ["C", "2i", 0.4762, 0.6312, 0.1289], ["N", "2i", 0.0987, 0.9841, 0.7705], ["N", "2i", 0.1784, 0.1227, 0.6673], ["N", "2i", 0.182, 0.8037, 0.0681], ["N", "2i", 0.2128, 0.1867, 0.9704], ["N", "2i", 0.2474, 0.0749, 0.5407], ["N", "2i", 0.4371, 0.3037, 0.2691], ["H", "2i", -0.0169, 0.6153, 0.8863], ["H", "2i", 0.0664, 0.4134, 0.717], ["H", "2i", 0.2372, 0.5204, 0.4561], ["H", "2i", 0.3185, 0.1657, 0.4453], ["H", "2i", 0.3375, 0.8383, 0.3467]], "relaxed_in": "r²SCAN+rVV10", "starting_structure": "a measured one from the Crystallography Open Database"}, "ground_state": {"method": "r²SCAN+rVV10", "program": "our DFT code", "energy_above_hull_meV_per_atom": 325, "magnetic_order": "antiferromagnetic"}, "notes_on_the_results": {"notes": ["What a shell has below the lowest energy that is counted, as in the 2s bands of N, O and F, is left out, so its count can be short. That limit may run through a band here, so the marks and centres of C 2p and H 1s may depend on it.", "The remaining notes are on the crystal's structure and ground state.", "Its volume ends 6% smaller than in the measured structure from which it began. The calculation leaves out thermal and zero-point expansion."]}, "run_times": {"this_property": ["Our DFT code, r²SCAN+rVV10 single point with density of states (86 atoms, 3×3×3 k-mesh, 252-point k-mesh for the density of states, spin-polarised): 8.9 min on 16 vCPUs (AMD EPYC)."]}}